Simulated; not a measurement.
{"step": "Al(C2H5)Cl* → Al(C2H5)* + Cl*", "face": "NiAl(110)", "about": "Part of a network of reactions for the thermal atomic layer deposition of NiAl on itself. The slab was cut from the crystal at rev-vdW-DF2's lattice (a = 2.881 Å), and is 6.2 Å thick, with its lowest 50% of atoms held and Al and Ni outermost. In rev-vdW-DF2 it had the lowest surface energy of 8 endings of 5 low-index faces that aren't polar, each in its smallest cell, at chemical potentials midway between those of the film's equilibria with its two neighbouring solids. In rev-vdW-DF2's tests of this slab with Cl, CO and an adatom, a finer k-mesh than the energies' moved an energy of adsorption by up to 0.02 eV (1.2%), a wider cell (where the site was the same) by 0.01 eV (1.1%), and more held layers by 0.04 eV (2.9%), where the percentages are of those energies' mean size.", "method": "Plane-wave PAW DFT in our DFT code. rev-vdW-DF2 made the structures and vibrations, from starts that learned potentials proposed, and r²SCAN+rVV10, optB88-vdW and RPBE are single points on those structures. optB88-vdW is close kin to rev-vdW-DF2, so their agreement shows little, and RPBE has no dispersion, so it binds large fragments too weakly. A star marks what is adsorbed. Each fragment is alone in its cell on a clean face, where a film that grows is crowded and rough. Energies are electronic, with no zero-point energy unless they say so. The slab is Al32Ni32, with its lowest 32 atoms held, in a cell of 0.94 nm² by 25 Å, with a dipole correction. Its k-mesh is 2×2 shifted for structures and 3×3 for energies, which are extrapolated from a Gaussian smearing of 0.2 eV. Each energy had a search for lower electronic states. rev-vdW-DF2's also tested for a magnet, and the other methods have spin only where it found one. Wavenumbers are with the slab held still, so by the reduced mass the stretch of a bond to one of its atoms is too low, by up to about half where that atom is much the lighter. Reactants and products are each at their lowest found, and apart, from runs that aren't among those timed here. Atoms count as bonded within 1.22 times the sum of their covalent radii plus 0.1 Å, and hollows of different stacking aren't told apart.", "search": "The learned potential PET-MAD began 18 scans and 40 guesses with the bonds half made, and refined the lowest, which it also tried at 24 other places. Another learned potential climbed from 32 copies of the lowest tops. DFT tried 2 of the lowest paths, and a lower one may exist. Moves between sites and conformers are taken to be faster than the step. One calculator jumped between all these structures, which is the likely cause of any warning on its trajectory's energy.", "known_errors": ["Against 15 barriers of small molecules on Ru, Rh, Ir and NiAl, derived from measurements (three are those of functionals that match molecular beams, one of them RPBE), the mean absolute error was 0.41 eV (46% of the mean size) in rev-vdW-DF2, 0.50 (55%) in r²SCAN+rVV10, 0.35 (39%) in optB88-vdW and 0.16 (18%) in RPBE. On average rev-vdW-DF2 put the 7 from the gas 0.56 eV (77%) too low, the 5 splittings on the surface 0.29 eV (31%) too low and the 3 recombinations 0.28 eV (22%) too high. In rev-vdW-DF2, 29 differences between them of over 0.2 eV (0.87 on average) were 58% off, and 86% had the right sign. So rev-vdW-DF2 missed our pass mark (0.2 eV and 25%, with differences under 50% off and 85% right in sign). RPBE met it. Trends between faces are barely tested. No measured case had a halogen, a precursor or a large ligand, or was on Mo or a silicide.", "In all 26 whole reactions that were checked against tabulated enthalpies (of metal halides, carbonyls and RuO₄), all four methods put the way from the gaseous precursor to the film too far uphill, by a mean 1.6 to 1.9 eV a molecule (47% to 57% of the mean size). Their spread doesn't show this error, and how it's shared among the steps is unknown.", "A random 162 steps were searched again on PET-MAD alone, about three times as hard and from another seed. In rev-vdW-DF2 its top was over 0.1 eV lower (about 14% of a typical barrier) in 24, and that much higher in 11. Only 10 of the lower ones were converged saddles that lead to the products, and those were at most 0.5 eV lower.", "As a test of the program alone, VASP made r²SCAN+rVV10 single points on the same structures for 1099 steps of smaller fragments without spin. Its barriers differed from our DFT code's by a mean 0.004 eV (0.6% of their mean size), and by at most 0.03."], "outcome": "In DFT a rough band between a minimum of the reactants and one of the products showed no saddle above both, so the top is the highest minimum on it.", "top_above_the_reactants_eV": {"rev-vdW-DF2": 0.44, "r²SCAN+rVV10": 0.39, "optB88-vdW": 0.48, "RPBE": 0.47, "range": "0.09 eV, 20% of their mean size (0.09 eV without RPBE)"}, "reaction_energy_eV": {"rev-vdW-DF2": 0.43, "r²SCAN+rVV10": 0.35, "optB88-vdW": 0.49, "RPBE": 0.46, "range": "0.14 eV, 32% of their mean size (0.14 eV without RPBE)", "signs": "agree"}, "rates": {"about": "By transition-state theory, at kT/h over the highest in free energy of the top and the two sides, with no tunnelling, diffusion or count of equivalent paths. Where two fragments meet, a constant is per site, and is to be multiplied by both coverages. The adsorbate's atoms vibrate harmonically on a rigid slab, with imaginary modes and those under 50 cm⁻¹ raised to that, which understates the entropy of what is loosely bound.", "°C": [200, 300, 400], "forward": {"rev-vdW-DF2_zero_point_change_to_the_top_eV": -0.01, "rev-vdW-DF2_prefactor_over_the_top_at_300_°C_per_s": "7.0e+13", "log10_rate_constant_per_s": {"rev-vdW-DF2": [8.6, 9.5, 10.1], "r²SCAN+rVV10": [9.5, 10.2, 10.7], "optB88-vdW": [8.0, 9.0, 9.7], "RPBE": [8.3, 9.2, 9.9], "range": [1.5, 1.2, 1.0], "range_without_RPBE": [1.5, 1.2, 1.0]}}, "backward": "In every method its free energy only falls, so it's at the theory's ceiling of kT/h, about 1e13 per s."}, "in_rev-vdW-DF2": {"apart": {"Al(C2H5)Cl*": "Al to 2 Al and 2 Ni; Cl to 1 Al", "Al(C2H5)*": "Al to 2 Al and 2 Ni", "Cl*": "Cl to 1 Al and 2 Ni"}, "along_the_path": {"before": {"eV_against_the_top_on_the_structures_mesh": -0.46, "parting_Al1–Cl9_Å": 2.28, "bonded": "Al to 2 Al and 2 Ni; Cl to 1 Al"}, "top": {"eV_against_the_top_on_the_structures_mesh": 0.0, "parting_Al1–Cl9_Å": 3.38, "bonded": "Al to 2 Al and 2 Ni; Cl to 1 Al and 1 Ni"}, "after": {"eV_against_the_top_on_the_structures_mesh": 0.0, "parting_Al1–Cl9_Å": 3.38, "bonded": "Al to 2 Al and 2 Ni; Cl to 1 Al and 1 Ni"}}, "at_the_top": {"bonds_to_the_slab_Å": {"Al1–Ni(s)": [2.38, 2.38], "Al1–Al(s)": [2.79, 2.79], "Cl9–Al(s)": [2.33], "Cl9–Ni(s)": [2.64]}, "own_bonds_Å": {"Al1–C2": 1.97, "C2–H3": 1.1, "C2–H4": 1.1, "C2–C5": 1.54, "C5–H6": 1.1, "C5–H7": 1.1, "C5–H8": 1.1}, "bader_charge_e": 0.19, "bader_charges_e": {"Al1": 1.59, "C2": -0.68, "H3": 0.0, "H4": 0.0, "C5": 0.03, "H6": -0.0, "H7": -0.01, "H8": -0.01, "Cl9": -0.72}, "work_function_eV": {"clean": 4.89, "with_it": 4.54}, "d_band_centre_of_the_bonded_atoms_when_clean_eV": -1.53, "largest_move_of_a_slab_atom_Å": 0.12, "wavenumbers_cm-1": "9 38 43 46 55 121 131 197 206 217 278 586 612 893 926 975 1157 1206 1367 1389 1444 1455 2933 2937 2975 2991 3000", "structure_Å": "Al1 0.00 0.00 1.79; C2 0.13 -0.08 3.75; H3 0.15 0.95 4.14; H4 -0.80 -0.54 4.14; C5 1.36 -0.87 4.22; H6 1.42 -0.91 5.32; H7 2.30 -0.41 3.86; H8 1.35 -1.91 3.86; Cl9 -2.75 1.96 1.87; Al(s) -1.70 1.20 -0.07; Al(s) 1.71 -1.21 -0.05; Ni(s) 0.80 1.16 -0.12; Ni(s) -0.83 -1.14 -0.12; Ni(s) -2.51 3.62 -0.17"}}, "run_times": ["a search for a fragment's poses with the learned potential PET-MAD (73 atoms): 310 s on 16 vCPUs (AMD EPYC).", "a search for a step's saddles with the learned potential PET-MAD (73 atoms): 470 s on 16 vCPUs (AMD EPYC).", "rev-vdW-DF2 search for a saddle and its ends in our DFT code, with the learned potential PET-MAD choosing the steps, 2 runs (73 atoms): 251 to 1,021 s each on 16 vCPUs (AMD EPYC).", "rev-vdW-DF2 relaxation of a slab in our DFT code (64 atoms): 23 s on 16 vCPUs (AMD EPYC).", "rev-vdW-DF2 single point on a slab in our DFT code, with a search for lower electronic states, 3 runs (64 to 73 atoms): 12 to 538 s each on 16 vCPUs (AMD EPYC, Intel Xeon).", "r²SCAN+rVV10 single point on a slab in our DFT code, with a search for lower electronic states, 2 runs (64 to 73 atoms): 68 to 124 s each on 16 vCPUs (AMD EPYC).", "optB88-vdW single point on a slab in our DFT code, with a search for lower electronic states, 2 runs (64 to 73 atoms): 25 to 39 s each on 16 vCPUs (AMD EPYC).", "RPBE single point on a slab in our DFT code, with a search for lower electronic states, 2 runs (64 to 73 atoms): 17 to 42 s each on 16 vCPUs (AMD EPYC, Intel Xeon).", "searches for saddles and their ends with a learned potential, and not DFT (73 atoms): 22 s on one shared H100.", "rev-vdW-DF2 force constants of an adsorbate by finite differences in our DFT code, 2 runs (73 atoms): 229 to 449 s each on 16 vCPUs (AMD EPYC, Intel Xeon)."]}